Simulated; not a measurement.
{"formula": "Mg9ZnIn2", "space_group": "P4/mmm", "property": "optical response and colour of a metal", "method": {"name": "r²SCAN", "program": "dft", "known_error": "In our tests on 21 metals, its reflectance near 633 nm missed the measured one by 4 percentage points in the median, but by 19 to 28 in copper, TiN and AuAl₂, and in an earlier test by 38 in VN."}, "notes": ["The spectrum is that of independent particles, without local fields or spin–orbit coupling. The free electrons' damping isn't calculated, but taken as 0.1 eV. The transitions between bands are smeared by 0.1 eV, and their lifetimes, which would smooth peaks and dips, are left out.", "A reflectance is a flat surface's at normal incidence, and the colour is that of its mirror reflection in daylight. They and ε are means over polarisations. The film is free-standing and has that mean ε, and the sunlight is AM1.5G. The sphere is far smaller than the wavelength, and a value for a range is a mean over photon energy. The dip is the lowest clear local minimum from 390 to 750 nm, and its place is only rough.", "The lowest plasmon is taken as the first energy at which ε₁ rises through zero with an ε₂ under 2, or under 5 if that zero is sharp. The strongest peak of energy loss can lie far higher. Over 8 eV ε₁ often grazes zero, so the plasmon can be many eV wide, and another zero could have counted. Its energy hasn't been tested against measurement."], "values": {"unscreened_plasma_energy_of_free_electrons_eV": 7.41, "least_unscreened_plasma_energy_over_polarisations_eV": 7.09, "polarisation_of_plasmon_and_onset": "none, as they are those of the mean ε", "lowest_plasmon_eV": 11.39, "interband_onset_eV": null, "reflectance_percent": {"450 nm": 84, "550 nm": 82, "633 nm": 87, "650 nm": 87}, "permittivity_at_633_nm": {"ε1": -29, "ε2": 13}, "dip_in_reflectance": {"wavelength_nm": 530, "reflectance_percent": 81}, "interband_ε2": {"0.5 eV": 106, "0.75 eV": 35, "1 eV": 51, "1.25 eV": 63, "1.5 eV": 28, "2 eV": 11, "3 eV": 5.5, "5 eV": 0.95}, "plasmonic_quality_−ε1/ε2_at_633_nm": 2.3, "colour_CIELAB": {"L*": 93, "a*": 3, "b*": 0, "C*": 3}, "sunlight_absorbed_by_an_opaque_piece_percent": 14, "daylight_through_a_10_nm_film_percent": 21, "width_of_hyperbolic_range_eV": 0.0, "absorption_of_a_small_sphere_in_water_um2_per_um3": {"400 to 700 nm": 7.1, "700 to 1350 nm": 1.5}, "mean_interband_ε2_from_800_to_2500_nm": 50}, "structure": {"cell": {"a": 4.411, "c": 13.186}, "sites": [["Mg", "1a", 0, 0, 0], ["Mg", "2e", 0, 0.5, 0.5], ["Mg", "2g", 0, 0, 0.3288], ["Mg", "4i", 0, 0.5, 0.1575], ["Zn", "1c", 0.5, 0.5, 0], ["In", "2h", 0.5, 0.5, 0.3292]], "relaxed_in": "r²SCAN", "starting_structure": "a calculated one from the Alexandria database"}, "ground_state": {"method": "r²SCAN", "program": "dft", "energy_above_hull_meV_per_atom": 24, "magnetic_order": "none"}, "notes_on_the_results": {"notes": ["The free electrons' plasma energy is 7.41 eV (7.6 across c and 7.1 along c). With the transitions between bands, the lowest plasmon lies at 11.39 eV, where the mean ε₁ rises through zero and ε₂, with the free electrons' part, is 0.12.", "Up to 8 eV, the mean ε₂ of the transitions between bands has a local peak of 65 at 1.2 eV. It is already over 1 at 0.3 eV, the lowest energy that is looked at, so no onset is given. A clear window, in which it stays under 1 just above the plasmon, is looked for only where the plasmon lies under 5 eV.", "The absorption of a small sphere of it in water has no strong, clear peak between 0.5 and 5 eV, but rises to 177 μm² per μm³ by 5 eV. The sphere's plasmon needs ε₁ near −3.5 and a small ε₂."]}, "run_times": {"this_property": ["r²SCAN single point with independent-particle optics (12 atoms, 256 k-points, 128-point k-mesh for the optics, 141 bands, k·p interpolation between the k-points): 2.1 min on 4 vCPUs (AMD EPYC)."]}}